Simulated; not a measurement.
{"formula": "(NH4)2Zn2P6O18·8H2O", "space_group": "P-1", "property": "electric field gradients and quadrupole couplings", "method": {"name": "r²SCAN+rVV10", "program": "dft", "known_error": "In our tests on 74 crystals, 83 quadrupole couplings of various elements lay typically 10% from the measured ones, and within 25% four times in five, though small ones can be far off."}, "notes": ["The gradients are for atoms at rest. Vzz is the tensor's principal value of largest size. A coupling is the size of eQVzz/h, for the isotope's tabulated quadrupole moment Q (Stone, IAEA, INDC(NDS)-0833, 2021). A site's number counts its element's sites in the structure's order.", "Our tests had no ²H, and no ¹⁴N in a molecule. Where water or a CH₃, NH₃ or NH₄ group turns, a measured coupling is an average, and can be far smaller.", "The remaining notes are on the crystal's structure and ground state.", "The gap in r²SCAN+rVV10 is typically 20 to 30% too narrow, by our tests."], "caution": "Some of these results are doubtful; see the notes after them.", "values": {"sites": {"N": {"Vzz_1e21_V_per_m2": -0.49, "asymmetry": 0.38, "Vzz_axis": "at 22° to the line to its nearest atom, an H", "isotope": "14N", "quadrupole_coupling_size_MHz": 0.242, "highest_NQR_line_MHz": 0.204}, "H1": {"Vzz_1e21_V_per_m2": 2.95, "asymmetry": 0.03, "isotope": "2H", "quadrupole_coupling_size_MHz": 0.204, "highest_NQR_line_MHz": 0.154}, "H2": {"Vzz_1e21_V_per_m2": 2.88, "asymmetry": 0.01, "isotope": "2H", "quadrupole_coupling_size_MHz": 0.199, "highest_NQR_line_MHz": 0.15}, "H3": {"Vzz_1e21_V_per_m2": 2.82, "asymmetry": 0.02, "isotope": "2H", "quadrupole_coupling_size_MHz": 0.195, "highest_NQR_line_MHz": 0.147}, "H4": {"Vzz_1e21_V_per_m2": 3.56, "asymmetry": 0.11, "isotope": "2H", "quadrupole_coupling_size_MHz": 0.246, "highest_NQR_line_MHz": 0.191}, "H5": {"Vzz_1e21_V_per_m2": 2.82, "asymmetry": 0.02, "isotope": "2H", "quadrupole_coupling_size_MHz": 0.195, "highest_NQR_line_MHz": 0.148}, "H6": {"Vzz_1e21_V_per_m2": 3.24, "asymmetry": 0.12, "isotope": "2H", "quadrupole_coupling_size_MHz": 0.224, "highest_NQR_line_MHz": 0.175}, "H7": {"Vzz_1e21_V_per_m2": 3.66, "asymmetry": 0.12, "isotope": "2H", "quadrupole_coupling_size_MHz": 0.253, "highest_NQR_line_MHz": 0.197}, "H8": {"Vzz_1e21_V_per_m2": 2.94, "asymmetry": 0.13, "isotope": "2H", "quadrupole_coupling_size_MHz": 0.203, "highest_NQR_line_MHz": 0.159}, "H9": {"Vzz_1e21_V_per_m2": 3.44, "asymmetry": 0.12, "isotope": "2H", "quadrupole_coupling_size_MHz": 0.238, "highest_NQR_line_MHz": 0.186}, "H10": {"Vzz_1e21_V_per_m2": 2.98, "asymmetry": 0.15, "isotope": "2H", "quadrupole_coupling_size_MHz": 0.206, "highest_NQR_line_MHz": 0.162}, "H11": {"Vzz_1e21_V_per_m2": 2.78, "asymmetry": 0.14, "isotope": "2H", "quadrupole_coupling_size_MHz": 0.192, "highest_NQR_line_MHz": 0.151}, "H12": {"Vzz_1e21_V_per_m2": 3.79, "asymmetry": 0.11, "isotope": "2H", "quadrupole_coupling_size_MHz": 0.262, "highest_NQR_line_MHz": 0.203}, "Zn1": {"Vzz_1e21_V_per_m2": -2.06, "asymmetry": 0.24, "isotope": "67Zn", "quadrupole_coupling_size_MHz": 6.08, "highest_NQR_line_MHz": 1.8}, "Zn2": {"Vzz_1e21_V_per_m2": 4.8, "asymmetry": 0.51, "isotope": "67Zn", "quadrupole_coupling_size_MHz": 14.1, "highest_NQR_line_MHz": 4.05}, "P1": {"Vzz_1e21_V_per_m2": -7.16, "asymmetry": 0.42}, "P2": {"Vzz_1e21_V_per_m2": -7.95, "asymmetry": 0.58}, "P3": {"Vzz_1e21_V_per_m2": -7.47, "asymmetry": 0.44}, "O1": {"Vzz_1e21_V_per_m2": 8.79, "asymmetry": 0.34, "isotope": "17O", "quadrupole_coupling_size_MHz": 5.44, "highest_NQR_line_MHz": 1.6}, "O2": {"Vzz_1e21_V_per_m2": 13.3, "asymmetry": 0.35, "isotope": "17O", "quadrupole_coupling_size_MHz": 8.23, "highest_NQR_line_MHz": 2.41}, "O3": {"Vzz_1e21_V_per_m2": 8.16, "asymmetry": 0.23, "isotope": "17O", "quadrupole_coupling_size_MHz": 5.05, "highest_NQR_line_MHz": 1.5}, "O4": {"Vzz_1e21_V_per_m2": 12.6, "asymmetry": 0.59, "isotope": "17O", "quadrupole_coupling_size_MHz": 7.78, "highest_NQR_line_MHz": 2.2}, "O5": {"Vzz_1e21_V_per_m2": 8.62, "asymmetry": 0.35, "isotope": "17O", "quadrupole_coupling_size_MHz": 5.33, "highest_NQR_line_MHz": 1.56}, "O6": {"Vzz_1e21_V_per_m2": 8.0, "asymmetry": 0.04, "isotope": "17O", "quadrupole_coupling_size_MHz": 4.95, "highest_NQR_line_MHz": 1.49}, "O7": {"Vzz_1e21_V_per_m2": 8.71, "asymmetry": 0.09, "isotope": "17O", "quadrupole_coupling_size_MHz": 5.39, "highest_NQR_line_MHz": 1.61}, "O8": {"Vzz_1e21_V_per_m2": -11.7, "asymmetry": 0.88, "isotope": "17O", "quadrupole_coupling_size_MHz": 7.24, "highest_NQR_line_MHz": 1.95}, "O9": {"Vzz_1e21_V_per_m2": 13.3, "asymmetry": 0.41, "isotope": "17O", "quadrupole_coupling_size_MHz": 8.22, "highest_NQR_line_MHz": 2.39}, "O10": {"Vzz_1e21_V_per_m2": -11.8, "asymmetry": 0.79, "isotope": "17O", "quadrupole_coupling_size_MHz": 7.3, "highest_NQR_line_MHz": 2.0}, "O11": {"Vzz_1e21_V_per_m2": -13.4, "asymmetry": 0.84, "isotope": "17O", "quadrupole_coupling_size_MHz": 8.3, "highest_NQR_line_MHz": 2.26}, "O12": {"Vzz_1e21_V_per_m2": -12.9, "asymmetry": 0.67, "isotope": "17O", "quadrupole_coupling_size_MHz": 7.98, "highest_NQR_line_MHz": 2.23}, "O13": {"Vzz_1e21_V_per_m2": 8.1, "asymmetry": 0.21, "isotope": "17O", "quadrupole_coupling_size_MHz": 5.01, "highest_NQR_line_MHz": 1.49}}}, "structure": {"cell": {"a": 7.231, "b": 8.606, "c": 10.27, "alpha": 71.25, "beta": 75.68, "gamma": 68.48}, "sites": [["N", "2i", 0.126, 0.2104, 0.5803], ["H", "2i", 0.0276, 0.7478, 0.3937], ["H", "2i", 0.1843, 0.3046, 0.5767], ["H", "2i", 0.1651, 0.1763, 0.4874], ["H", "2i", 0.1966, 0.6597, 0.0602], ["H", "2i", 0.1857, 0.1019, 0.6558], ["H", "2i", 0.2664, 0.5434, 0.3061], ["H", "2i", 0.3394, 0.8207, 0.8087], ["H", "2i", 0.3346, 0.771, 0.0427], ["H", "2i", 0.3785, 0.8436, 0.4375], ["H", "2i", 0.3817, 0.6809, 0.2619], ["H", "2i", 0.4291, 0.78, 0.5898], ["H", "2i", 0.4874, 0.1076, 0.2847], ["Zn", "1a", 0, 0, 0], ["Zn", "1h", 0.5, 0.5, 0.5], ["P", "2i", 0.0732, 0.5284, 0.7581], ["P", "2i", 0.137, 0.1137, 0.2245], ["P", "2i", 0.3031, 0.223, 0.9321], ["O", "2i", 0.0611, -0.0045, 0.1898], ["O", "2i", 0.0535, 0.7186, 0.7613], ["O", "2i", 0.1286, 0.4921, 0.2214], ["O", "2i", 0.1758, 0.4247, 0.8967], ["O", "2i", 0.2017, 0.1251, 0.8934], ["O", "2i", 0.2408, 0.0535, 0.349], ["O", "2i", 0.2202, 0.4852, 0.6343], ["O", "2i", 0.2342, 0.76, -0.0017], ["O", "2i", 0.287, 0.1871, 0.0963], ["O", "2i", 0.3209, 0.6069, 0.3435], ["O", "2i", 0.3898, 0.8718, 0.7133], ["O", "2i", 0.4623, 0.7464, 0.5005], ["O", "2i", 0.4815, 0.7993, 0.1256]], "relaxed_in": "r²SCAN+rVV10", "starting_structure": "a measured one from the Crystallography Open Database"}, "ground_state": {"method": "r²SCAN+rVV10", "program": "dft", "energy_above_hull_meV_per_atom": 23, "magnetic_order": "none"}, "notes_on_the_results": {"notes": ["By Löwdin's projections, N's p orbital along the axis of Vzz holds 1.42 electrons, and the two across it 1.40 each on average. These counts move charge from anions to cations, so they compare only between sites with like neighbours, and to about 0.03 electron. In our tests an imbalance of under 0.2 electron followed the gradient poorly.", "Where the asymmetry is near 1, Vzz's sign and axis say little."]}, "run_times": {"this_property": ["r²SCAN+rVV10 single point with electric field gradients (60 atoms, 75 k-points): 21 s on 16 vCPUs (AMD EPYC).", "r²SCAN+rVV10 single point (60 atoms, 75 k-points): 45 s on 16 vCPUs (Intel Xeon).", "Together these used 18 vCPU-minutes."]}}